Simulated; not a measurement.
{"formula": "InBr", "space_group": "Cmcm", "property": "relaxed structure and ground state", "method": {"name": "PBE", "program": "dft", "in_general": "The crystal is relaxed with density functional theory in a plane-wave PAW code, using PBE, a GGA functional, with spin. DFT starts from a learned potential's guess (PET-MAD or PET-OMat) where that lies near the starting structure, and from the starting structure too where the guess goes far. A few collinear magnetic orders are tried wherever a moment survives, and the relaxation keeps the starting symmetry unless such an order lowers it. All this is at 0 K, for perfectly ordered crystals, without zero-point energy, spin–orbit coupling, a Hubbard U or long-range dispersion forces."}, "structure": {"cell": {"a": 4.623, "b": 12.655, "c": 4.677}, "sites": [["In", "4c", 0, 0.1111, 0.25], ["Br", "4c", 0, 0.3513, 0.25]], "relaxed_in": "PBE", "starting_structure": "a measured one from the Crystallography Open Database", "before_relaxation": {"space_group": "Cmcm", "cell": {"a": 4.46, "b": 12.39, "c": 4.73}, "sites": [["In", "4c", 0, 0.114, 0.25], ["Br", "4c", 0, 0.34, 0.25]]}}, "values": {"volume_Å3_per_atom": 34.21, "density_g_per_cm3": 4.73, "formation_energy_eV_per_atom": -0.687, "band_gap_eV": 1.28, "least_direct_gap_eV": 1.45, "magnetic_order": "none"}, "measured": ["Measured at an unlisted temperature: a = 4.460 Å, b = 12.390 Å and c = 4.730 Å (Wyckoff, Crystal Structures, volume 1, 1963; COD 9008982). The relaxed volume is 4.7% larger. In the measured cell, the relaxed fractional coordinates put every atom within 0.14 Å of its measured place."], "notes_on_the_results": {"notes": ["Relaxed InBr: space group Cmcm, 4 atoms in the primitive cell, 34.21 Å³ per atom, 4.73 g/cm³", "Neighbours: In has 5 Br (1 at 3.04 and 4 at 3.32 Å) and 2 In at 3.66 Å. Br has 5 In (1 at 3.04 and 4 at 3.32 Å).", "The strongest bonds, judged by their lengths, form layers, and the shortest contact between those is In–In at 3.66 Å.", "Formation energy: −0.687 eV per atom, from tetragonal In (space group I4/mmm) and solid Br₂ (space group Cmce).", "Magnetism: no moments survive from a start with parallel spins.", "Band gap (PBE): 1.28 eV, indirect, from a point near k = (0.54, 0, 0) to a point near k = (0, 1, 0.37). The least direct gap is 1.45 eV, at a point near k = (0, 1, 0.37). Here k is in the reciprocal axes of the conventional cell."]}, "run_times": {"this_calculation": ["PBE single point (4 atoms, 64 k-points, spin-polarised): 2 s on 4 vCPUs (AMD EPYC).", "PBE relaxation, 2 runs (4 atoms): 11 s (270 k-points, 7 steps) and 12 s (64 k-points, 10 steps) on 4 vCPUs.", "PBE single point with band energies, 3 runs (4 atoms, 75 k-points): from 1 s (bands at 31 k-points) to 5 s (bands at 98 k-points) on 4 vCPUs, summing to 7 s.", "Together these used 2.1 vCPU-minutes."]}}